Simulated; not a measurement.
{"formula": "CaIn2S4", "space_group": "P4_122", "property": "orbital make-up of the electronic states", "method": {"name": "r²SCAN, with Löwdin's projections of the states", "program": "our DFT code", "known_error": "In our tests on 61 crystals, our DFT code and VASP agreed within 0.05 eV on a centre and 1 point on a share nine times in ten, but another choice of orbitals often changes a share by 10 to 60% of itself, and typically moves a centre by 0.1 eV, or by 0.3 for an early metal's d and 0.7 for a metal's p."}, "notes": ["Our DFT code projects the states on free atoms' orbitals, made orthogonal by Löwdin's method, and our own script averages over energy, so counts and shares are approximate.", "A shell's centre is the mean energy of the middle 80% of its filled states, over all its element's atoms, and its marks are the means around their 10% and 90% points. Its count includes its share of the bonds, so a formally empty shell has one too.", "Energies are from the valence-band top, and states are counted down to −17 eV. A shell may have gaps between its marks, so its centre is a mean and needn't be a level. Weight in a distant band can pull a mark far out, and the centre too.", "The shares of the highest filled and the lowest empty state are means over any states that are degenerate with them. Those within 0.3 eV can differ, since a flatter band nearby can outweigh that state.", "The rest of the states lies in shells that aren't named, such as most elements' outer s, or in no orbital, as between the atoms. Most metals' empty p shells aren't projected on, so their neighbours' counts and shares take in part of that weight.", "The empty d shell of Ca is projected on for the shares, and not for the counts.", "The d shell of Ca is wide enough to take in part of the neighbours' states, so its weight in the filled states can be too high.", "These states are calculated without spin–orbit coupling, which would split In 5p.", "The remaining notes are on the crystal's structure and ground state.", "The gap in r²SCAN is typically 20 to 30% too narrow, by our tests."], "values": {"filled_shells": {"In 5s": {"electrons_per_atom": 0.9, "centre_eV": -5.8, "lower_mark_eV": -12.0, "upper_mark_eV": -3.3}, "In 5p": {"electrons_per_atom": 1.5, "centre_eV": null, "lower_mark_eV": null, "upper_mark_eV": -1.5}, "S 3p": {"electrons_per_atom": 4.9, "centre_eV": -1.55, "lower_mark_eV": -4.1, "upper_mark_eV": -0.3}}, "shares_within_0.3_eV_of_the_valence_band_top_percent": {"S 3p": 94, "Ca 3d": 3, "In 5p": 1, "the rest": 2}, "shares_within_0.3_eV_of_the_conduction_band_bottom_percent": {"In 5s": 44, "S 3p": 21, "Ca 3d": 7, "In 5p": 1, "the rest": 26}, "shares_of_the_highest_filled_state_percent": {"S 3p": 97, "Ca 3d": 1, "In 5p": 1, "the rest": 1}, "shares_of_the_lowest_empty_state_percent": {"In 5s": 47, "S 3p": 15, "Ca 3d": 7, "the rest": 30}}, "structure": {"cell": {"a": 7.856, "c": 10.975}, "sites": [["Ca", "4a", 0, 0.2463, 0], ["In", "4b", 0.5, 0.2418, 0], ["In", "4c", 0.2587, 0.2587, 0.375], ["S", "8d", 0.0086, 0.2611, 0.7459], ["S", "8d", 0.2629, 0.4845, 0.9886]], "relaxed_in": "r²SCAN", "starting_structure": "a calculated one from the Alexandria database"}, "ground_state": {"method": "r²SCAN", "program": "our DFT code", "energy_above_hull_meV_per_atom": 33, "magnetic_order": "none"}, "notes_on_the_results": {"notes": ["Part of In 5p lies far down, among the s bands, which pull its lower mark down to −11.8 eV, and can pull its centre too, which comes out at −5.25 eV, so neither is given as a value."]}, "run_times": {"this_property": ["Our DFT code, r²SCAN single point with density of states, 2 runs (28 atoms, 48 k-points, 245-point k-mesh for the density of states): 63 to 76 s each on 16 vCPUs (AMD EPYC).", "Of these, the runs added for the analysis of the shells (methods run: r²SCAN) used 17 vCPU-minutes.", "Of these, the runs added for the analysis of the band edges (methods run: r²SCAN) used 20 vCPU-minutes.", "A calculation may also rest on runs that weren't added for it."]}}